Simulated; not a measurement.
{"step": "RhO(acac)* → RhO* + acac*", "abbreviations": {"acac": "acetylacetonate, C5H7O2"}, "face": "Rh(111)", "about": "Part of a network of reactions for the thermal atomic layer deposition of Rh on itself. The slab was cut from the crystal at rev-vdW-DF2's lattice (a = 3.811 Å), and is 6.6 Å thick, with its lowest 50% of atoms held. In rev-vdW-DF2's tests of this slab with Cl, CO and an adatom, a finer k-mesh than the energies' moved an energy of adsorption by up to 0.01 eV (0.6%), a wider cell (where the site was the same) by 0.04 eV (2.1%), and more held layers by 0.06 eV (3.0%), where the percentages are of those energies' mean size. The clean slab has no moment in rev-vdW-DF2, but r²SCAN+rVV10 has a magnetic state that is 3 meV an atom lower, which isn't used.", "method": "Plane-wave PAW DFT in our DFT code. rev-vdW-DF2 made the structures and vibrations, from starts that learned potentials proposed, and r²SCAN+rVV10, optB88-vdW and RPBE are single points on those structures. optB88-vdW is close kin to rev-vdW-DF2, so their agreement shows little, and RPBE has no dispersion, so it binds large fragments too weakly. A star marks what is adsorbed. Each fragment is alone in its cell on a clean face, where a film that grows is crowded and rough. Energies are electronic, with no zero-point energy unless they say so. The slab is Rh64, with its lowest 32 atoms held, in a cell of 1.01 nm² by 25 Å, with a dipole correction. Its k-mesh is 2×2 shifted for structures and 3×3 shifted for energies, which are extrapolated from a Gaussian smearing of 0.2 eV. Each energy had a search for lower electronic states. rev-vdW-DF2's also tested for a magnet, and the other methods have spin only where it found one. Wavenumbers are with the slab held still, so by the reduced mass the stretch of a bond to one of its atoms is too low, by up to about half where that atom is much the lighter. Reactants and products are each at their lowest found, and apart, from runs that aren't among those timed here. Atoms count as bonded within 1.22 times the sum of their covalent radii plus 0.1 Å, and hollows of different stacking aren't told apart.", "search": "The learned potential PET-MAD began 32 scans, and refined the lowest, which it also tried at 24 other places. DFT tried 2 of the lowest paths, and a lower one may exist. Moves between sites and conformers are taken to be faster than the step. One calculator jumped between all these structures, which is the likely cause of any warning on its trajectory's energy.", "known_errors": ["Against 15 barriers of small molecules on Ru, Rh, Ir and NiAl, derived from measurements (three are those of functionals that match molecular beams, one of them RPBE), the mean absolute error was 0.41 eV (46% of the mean size) in rev-vdW-DF2, 0.50 (55%) in r²SCAN+rVV10, 0.35 (39%) in optB88-vdW and 0.16 (18%) in RPBE. On average rev-vdW-DF2 put the 7 from the gas 0.56 eV (77%) too low, the 5 splittings on the surface 0.29 eV (31%) too low and the 3 recombinations 0.28 eV (22%) too high. In rev-vdW-DF2, 29 differences between them of over 0.2 eV (0.87 on average) were 58% off, and 86% had the right sign. So rev-vdW-DF2 missed our pass mark (0.2 eV and 25%, with differences under 50% off and 85% right in sign). RPBE met it. Trends between faces are barely tested. No measured case had a halogen, a precursor or a large ligand, or was on Mo or a silicide.", "In all 26 whole reactions that were checked against tabulated enthalpies (of metal halides, carbonyls and RuO₄), all four methods put the way from the gaseous precursor to the film too far uphill, by a mean 1.6 to 1.9 eV a molecule (47% to 57% of the mean size). Their spread doesn't show this error, and how it's shared among the steps is unknown.", "A random 162 steps were searched again on PET-MAD alone, about three times as hard and from another seed. In rev-vdW-DF2 its top was over 0.1 eV lower (about 14% of a typical barrier) in 24, and that much higher in 11. Only 10 of the lower ones were converged saddles that lead to the products, and those were at most 0.5 eV lower.", "As a test of the program alone, VASP made r²SCAN+rVV10 single points on the same structures for 1099 steps of smaller fragments without spin. Its barriers differed from our DFT code's by a mean 0.004 eV (0.6% of their mean size), and by at most 0.03."], "outcome": "The top is a saddle that was converged on DFT's forces, with a negative curvature along its mode. DFT relaxations from its two sides gave the structures before and after it. Those could stop at 0.05 eV/Å, so either may be a shelf and no true minimum. It's the highest point of a path of several stages, not all of which DFT followed.", "top_above_the_reactants_eV": {"rev-vdW-DF2": 1.36, "r²SCAN+rVV10": 1.3, "optB88-vdW": 1.37, "RPBE": 1.47, "range": "0.17 eV, 12% of their mean size (0.07 eV without RPBE)"}, "reaction_energy_eV": {"rev-vdW-DF2": 0.71, "r²SCAN+rVV10": 0.69, "optB88-vdW": 0.81, "RPBE": 0.99, "range": "0.30 eV, 38% of their mean size (0.12 eV without RPBE)", "signs": "agree"}, "rates": {"about": "By transition-state theory, at kT/h over the highest in free energy of the top and the two sides, with no tunnelling, diffusion or count of equivalent paths. Where two fragments meet, a constant is per site, and is to be multiplied by both coverages. The adsorbate's atoms vibrate harmonically on a rigid slab, with imaginary modes and those under 50 cm⁻¹ raised to that, which understates the entropy of what is loosely bound.", "°C": [200, 300, 400], "forward": {"rev-vdW-DF2_zero_point_change_to_the_top_eV": -0.06, "rev-vdW-DF2_prefactor_over_the_top_at_300_°C_per_s": "2.3e+13", "log10_rate_constant_per_s": {"rev-vdW-DF2": [-0.5, 2.0, 3.7], "r²SCAN+rVV10": [0.1, 2.5, 4.1], "optB88-vdW": [-0.6, 1.9, 3.6], "RPBE": [-1.7, 1.0, 2.9], "range": [1.8, 1.5, 1.2], "range_without_RPBE": [0.7, 0.6, 0.5]}}, "backward": {"rev-vdW-DF2_zero_point_change_to_the_top_eV": -0.01, "rev-vdW-DF2_prefactor_over_the_top_at_300_°C_per_s": "1.1e+14", "log10_rate_constant_per_s": {"rev-vdW-DF2": [7.2, 8.4, 9.3], "r²SCAN+rVV10": [7.6, 8.8, 9.6], "optB88-vdW": [8.1, 9.2, 10.0], "RPBE": [9.0, 9.9, 10.6], "range": [1.8, 1.5, 1.3], "range_without_RPBE": [0.9, 0.8, 0.7]}}}, "in_rev-vdW-DF2": {"apart": {"RhO(acac)*": "Rh to 3 Rh; C to 1 Rh; O to 2 Rh", "RhO*": "Rh to 3 Rh; O to 2 Rh", "acac*": "C to 1 Rh (×3); O to 2 Rh; O to 1 Rh"}, "along_the_path": {"before": {"eV_against_the_top_on_the_structures_mesh": -0.92, "parting_Rh1–O15_Å": 2.0, "bonded": "Rh to 3 Rh; C to 1 Rh (×2); O to 1 Rh; O to 2 Rh"}, "top": {"eV_against_the_top_on_the_structures_mesh": 0.0, "parting_Rh1–O15_Å": 2.91, "bonded": "Rh to 3 Rh; O to 1 Rh (×2); C to 1 Rh; O to 3 Rh"}, "after": {"eV_against_the_top_on_the_structures_mesh": -0.35, "parting_Rh1–O15_Å": 4.27, "bonded": "Rh to 3 Rh; O to 1 Rh (×2); C to 1 Rh (×2); O to 2 Rh"}}, "at_the_top": {"bonds_to_the_slab_Å": {"Rh1–Rh(s)": [2.43, 2.61, 2.91], "O7–Rh(s)": [2.11], "C8–Rh(s)": [2.18], "O15–Rh(s)": [2.15], "O16–Rh(s)": [2.02, 2.04, 2.33]}, "own_bonds_Å": {"C2–C6": 1.51, "C6–O7": 1.27, "C6–C8": 1.46, "C8–C10": 1.46, "C10–C11": 1.51, "C10–O15": 1.28, "Rh1–O16": 1.96}, "bader_charge_e": -0.95, "bader_charges_e": {"Rh1": 0.34, "C2": 0.0, "C6": 0.8, "O7": -1.07, "C8": -0.12, "C10": 0.77, "C11": -0.0, "O15": -1.1, "O16": -0.79}, "work_function_eV": {"clean": 5.43, "with_it": 4.21}, "d_band_centre_of_the_bonded_atoms_when_clean_eV": -1.77, "largest_move_of_a_slab_atom_Å": 0.12, "wavenumbers_cm-1": "59i 17i 61 74 82 85 98 133 151 168 189 221 251 264 283 371 377 406 417 442 509 557 613 842 872 907 958 968 986 987 1150 1177 1315 1332 1333 1385 1398 1413 1415 1421 1456 2914 2917 2981 2994 3030 3037 3041", "structure_Å": "Rh1 0.00 0.00 2.07; C2 -1.94 5.85 3.32; H3 -1.89 5.55 4.38; H4 -1.05 6.45 3.09; H5 -2.85 6.44 3.17; C6 -1.95 4.59 2.48; O7 -0.83 4.09 2.14; C8 -3.23 3.91 2.28; H9 -4.08 4.46 2.70; C10 -3.34 2.47 2.43; C11 -4.57 1.94 3.14; H12 -5.44 2.60 3.03; H13 -4.82 0.93 2.78; H14 -4.32 1.86 4.21; O15 -2.40 1.64 2.20; O16 1.77 0.60 1.48; Rh(s) -0.83 -0.94 -0.02; Rh(s) 1.97 -0.88 0.11; Rh(s) 0.64 1.52 0.05; Rh(s) -0.72 3.82 0.05; Rh(s) -3.47 3.81 0.12; Rh(s) -2.08 1.45 0.08; Rh(s) 3.35 1.49 0.02"}}, "run_times": ["a search for a fragment's poses with the learned potential PET-MAD (80 atoms): 346 s on 16 vCPUs (AMD EPYC).", "a search for a step's saddles with the learned potential PET-MAD (80 atoms): 2,219 s on 16 vCPUs (AMD EPYC).", "rev-vdW-DF2 search for a saddle and its ends in our DFT code, with the learned potential PET-MAD choosing the steps (80 atoms): 862 s on 16 vCPUs (AMD EPYC).", "rev-vdW-DF2 relaxation of a slab in our DFT code (64 atoms): 27 s on 16 vCPUs (AMD EPYC).", "rev-vdW-DF2 single point on a slab in our DFT code, with a search for lower electronic states, 3 runs (64 to 80 atoms): 18 to 277 s each on 16 vCPUs (AMD EPYC).", "r²SCAN+rVV10 single point on a slab in our DFT code, with a search for lower electronic states, 2 runs (64 to 80 atoms): 101 to 168 s each on 16 vCPUs (AMD EPYC).", "optB88-vdW single point on a slab in our DFT code, with a search for lower electronic states, 2 runs (64 to 80 atoms): 40 to 41 s each on 16 vCPUs (AMD EPYC).", "RPBE single point on a slab in our DFT code, with a search for lower electronic states, 2 runs (64 to 80 atoms): 29 to 39 s each on 16 vCPUs (AMD EPYC).", "rev-vdW-DF2 force constants of an adsorbate by finite differences in our DFT code, 3 runs (80 atoms): 415 to 482 s each on 16 vCPUs (AMD EPYC)."]}